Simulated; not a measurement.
{"formula": "Cs3Ru2Cl9", "space_group": "P6_3/mmc", "property": "Mössbauer parameters", "of": {"nucleus": "99Ru"}, "method": {"name": "r²SCAN+rVV10", "program": "dft", "known_error": "In our tests its isomer shifts missed 11 measured ones by 0.06 mm/s on average, of a range of 1.9."}, "notes": ["The parameters are for atoms at rest. Velocities are for the γ ray of 89.4 keV. The coupling is eQVzz, for the excited level's tabulated quadrupole moment Q of +231 mb (Stone, IAEA, INDC(NDS)-0833, 2021).", "The isomer shift is against Ru metal, from the density at the nucleus by a straight line that is fitted to the measured shifts of 11 sites. Four of those are complex ions, which we calculated in salts of our own choice. We haven't compared this nucleus's calculated couplings with measured ones."], "caution": "The crystal's structure or ground state is in some doubt; see the notes after the results.", "values": {"sites": {"Ru": {"isomer_shift_mm_per_s": -0.6, "quadrupole_coupling_mm_per_s": 1.36, "Vzz_1e21_V_per_m2": 17.6, "asymmetry": 0, "Vzz_axis": "along c"}}}, "structure": {"cell": {"a": 7.183, "c": 17.314}, "sites": [["Cs", "2b", 0, 0, 0.25], ["Cs", "4f", "1/3", "2/3", 0.0756], ["Ru", "4f", "1/3", "2/3", 0.6736], ["Cl", "6h", 0.506, 0.012, 0.25], ["Cl", "12k", 0.1799, 0.3598, 0.595]], "relaxed_in": "r²SCAN+rVV10", "starting_structure": "a measured one from the Crystallography Open Database"}, "ground_state": {"method": "r²SCAN+rVV10", "program": "dft", "energy_above_hull_meV_per_atom": 0, "magnetic_order": "none"}, "notes_on_the_results": {"notes": ["By Löwdin's projections, Ru's d orbitals hold 6.86 electrons, and dxy + dx²−y² − (dxz + dyz)/2 − dz² is +0.49, with z along the axis of Vzz. These counts move charge from anions to cations, so they compare only between sites with like neighbours, and to about 0.03 electron. A positive imbalance makes Vzz more positive, but uneven p orbitals, which aren't counted, often outweigh it.", "The remaining notes are on the crystal's structure and ground state.", "At its size, the gap in r²SCAN+rVV10 is typically 20 to 40% too narrow, by our tests, and can be under half the real one."]}, "run_times": {"this_property": ["r²SCAN+rVV10 single point with electric field gradients (28 atoms, 81 k-points): 15 s on 16 vCPUs (AMD EPYC).", "r²SCAN+rVV10 single point (28 atoms, 81 k-points): 27 s on 16 vCPUs (AMD EPYC).", "Together these used 11 vCPU-minutes."]}}